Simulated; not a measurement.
{"material": "amorphous Si₈₀Mg₂₀ oxynitride with 16% N", "nominal_atomic_percent": {"Mg": 7.5, "N": 10.0, "O": 52.5, "Si": 30.0}, "how_its_cells_were_made": "The learned potential PET-MAD-S 1.6 cooled 6 melts of about 100 atoms (starting temperature 3900 to 4300 K) at 85 to 94 K/ps, with its pressure corrected to DFT's, to 45% of their starting temperature, and then to 300 K in a few ps. VASP, in r²SCAN+rVV10 without spin, then relaxed each glass's atoms and volume at 0 K. Springs kept the hot anions from pairing. So fast a quench leaves more disorder than a real glass has, and the composition may really crystallise or unmix.", "cells": 6, "density": {"method": "The volume that VASP's r²SCAN+rVV10 gave after the learned potential's quench.", "known_error": "It was 4% from the measured density (root mean square) in 45 oxide glasses and dense films.", "g_per_cm3": 2.61}, "thermal_conductivity": {"method": "Calculated by the harmonic theory of Allen and Feldman, in r²SCAN+rVV10 without spin, by our plane-wave PAW DFT code. That relaxed each cell's atoms again at its volume, to 0.003 eV/Å, and found its force constants by perturbation theory, at 500 eV and Γ. They were interpolated to 4×4×4 wavevectors, with the long-ranged forces of the Born charges. A mode's diffusivity sums its couplings to the others by the heat flux, and we gave that sum's delta function a Gaussian's standard deviation of 1.5 to 1.6 meV, which is four spacings of the lower half of the modes. The modes have Bose–Einstein statistics, and the structure is frozen at every temperature. Anharmonicity, the long free paths of sound waves, any electrons' heat and a film's interfaces are left out.", "known_error": "It usually reads low, and it failed its check on films. For about 55 bulk oxide glasses at room temperature, it gave a median 0.8 of the measured value, and 0.65 to 1.1 for eight in ten. About a quarter of those were measured as diffusivities, which we multiplied by our own heat capacities. For 19 oxide and nitride films the median was 0.8 too, but that range was 0.5 to 1.6, and it predicted the changes between one laboratory's films no better than assuming none. In–Zn and In–Ga–Zn oxides read 0.45 to 0.75, and no oxide of Hf or Zr could be checked. Other temperatures are nearly unchecked, and the cold values can be much lower still, as Si₃N₄'s was at 100 K.", "numerical_tests": "In tests on three to fourteen oxide cells each, other k-points, a higher cutoff or HSE06 moved the value at 300 K by under 2%. Twice the atoms moved Al₂O₃'s by 2%, and SiO₂'s by −1 ± 8%. VASP's force constants, with our own sum, agreed within 3% in two cells.", "at_300_k_w_per_m_k": 1.02, "its_standard_error_over_the_cells": 0.01, "by_cell_at_300_k_w_per_m_k": {"1": 1.04, "2": 1.03, "3": 0.97, "4": 1.0, "5": 1.05, "6": 1.03}, "thermal_diffusivity_at_300_k_mm2_per_s": 0.521, "by_temperature_w_per_m_k": {"100 K": 0.469, "150 K": 0.682, "200 K": 0.832, "250 K": 0.941, "300 K": 1.02, "400 K": 1.13, "500 K": 1.2, "600 K": 1.24}}, "minimum_thermal_conductivity": {"method": "Cahill and Pohl's formula, for comparison, with the speeds of sound from Voigt's averages of VASP's r²SCAN+rVV10 elastic constants. For those a learned potential proposed how the ions follow a strain.", "known_error": "For about 75 oxides and nitrides, the value at 300 K was a median 1.0 times the measured one, and 0.7 to 1.6 for eight in ten. Such cells' Young's moduli average about a fifth under the measured ones, so the speeds are probably a tenth low.", "longitudinal_and_transverse_speeds_km_per_s": [6.87, 4.02], "at_300_k_w_per_m_k": 1.2, "at_high_temperature_w_per_m_k": 1.5}, "thermodynamics": {"method": "Our harmonic sums over the same r²SCAN+rVV10 modes of our DFT code, at constant volume.", "known_error": "They weren't checked against measurements. They leave out anharmonicity, expansion, the glass transition and the configurational entropy.", "heat_capacity_j_per_g_k": {"100 K": 0.248, "150 K": 0.407, "200 K": 0.543, "250 K": 0.657, "300 K": 0.751, "400 K": 0.892, "500 K": 0.987, "600 K": 1.05}, "vibrational_entropy_at_300_k_j_per_k_and_mole_of_atoms": 13.5, "zero_point_energy_mev_per_atom": 101.0}, "vibrations": {"method": "Our sums over the same harmonic r²SCAN+rVV10 modes and Allen–Feldman diffusivities of our DFT code, with the cells pooled. A participation ratio is 1 where all atoms share a mode's energy equally.", "known_error": "They weren't checked against measurements. In four cells of various glasses, VASP's wavenumbers agreed within about 5 cm⁻¹ (root mean square). So small a cell describes the lowest band poorly, and overstates a localised mode's participation ratio.", "columns": ["per cent of the modes", "their mean diffusivity in mm²/s", "per cent of the conductivity at 300 K", "their mean participation ratio at Γ", "per cent of the infrared intensity at Γ, by the Born charges of every cell"], "by_wavenumber_per_cm": {"0 to 100": [4.1, 1.038, 13.3, 0.42, 0.2], "100 to 200": [11.6, 0.761, 26.8, 0.46, 0.9], "200 to 300": [13.1, 0.589, 21.7, 0.45, 2.1], "300 to 400": [13.5, 0.496, 16.9, 0.49, 5.4], "400 to 500": [12.2, 0.383, 10.3, 0.47, 9.7], "500 to 600": [7.2, 0.284, 3.8, 0.38, 4.7], "600 to 700": [5.9, 0.256, 2.3, 0.34, 4.3], "700 to 800": [6.9, 0.24, 2.0, 0.29, 6.2], "800 to 900": [5.7, 0.142, 0.8, 0.19, 12.1], "900 to 1000": [6.1, 0.155, 0.7, 0.14, 21.4], "1000 to 1100": [7.0, 0.23, 0.9, 0.19, 20.1], "1100 to 1200": [5.3, 0.245, 0.5, 0.15, 9.9], "1200 to 1300": [1.4, 0.213, 0.1, 0.06, 3.1], "1300 to 1400": [0.1, 0.032, 0.0, 0.02, 0.1]}}, "dielectric_response": {"method": "Perturbation theory in r²SCAN+rVV10 by our DFT code, on a shifted 2×2×2 mesh, with the ions' part from the harmonic modes at Γ. One soft mode can dominate that part in a cell, so these are medians over every cell.", "known_error": "These weren't themselves checked against measurements. In 356 oxide cells both constants were a median 2% above those of a method in VASP, whose static constant erred by about 25% against measured oxides. That one was 1.6 to 1.8 times too high for five of nine films with much La or Zr, and only 0.4 to 0.6 of the four highest measured constants, those of Nb₂O₅, SrTa₂O₆, LaLuO₃ and a bismuth borate.", "electronic_dielectric_constant": 2.58, "static_dielectric_constant": 5.62, "mean_born_charges_e": {"Mg": 2.03, "N": -2.02, "O": -1.72, "Si": 3.15}}, "run_times": ["r²SCAN+rVV10 relaxation, perturbation theory with a field and Allen–Feldman sums in our DFT code, 6 runs (99 to 101 atoms): 337 to 437 s each on 16 vCPUs (AMD EPYC)."]}